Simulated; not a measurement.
{"formula": "P", "space_group": "Cmce", "property": "phonon-limited electrical resistivity", "method": {"name": "An attempt at harmonic phonons and their coupling to the electrons by linear response in r²SCAN, without spin–orbit coupling", "program": "dft", "known_error": "In our tests it gave 0.8 to 1.4 times the measured resistivities of 15 elements, and over twice that of Cd."}, "notes": ["The run wasn't on the structure given, but on the one to which it relaxes again in r²SCAN without dispersion forces."], "caution": "The crystal's structure or ground state is in some doubt; see the notes after the results.", "values": {"resistivity_300K_microohm_cm": null}, "structure": {"cell": {"a": 3.302, "b": 10.695, "c": 4.467}, "sites": [["P", "8f", 0, 0.0991, 0.0851]], "relaxed_in": "r²SCAN+rVV10", "starting_structure": "a measured one from the Crystallography Open Database"}, "ground_state": {"method": "r²SCAN+rVV10", "program": "dft", "energy_above_hull_meV_per_atom": 0, "magnetic_order": "none"}, "notes_on_the_results": {"notes": ["No value is given. On its mesh of k-points, and without spin–orbit coupling, r²SCAN gives it a gap of about 0.2 eV, so the linear response wasn't started. The crystal may be a semiconductor, or a semimetal whose small pockets that mesh misses.", "The remaining notes are on the crystal's structure and ground state.", "The ground state's bands, in r²SCAN+rVV10, touch or overlap only slightly, and that functional can close a real gap."]}, "run_times": {"this_property": ["r²SCAN single point (4 atoms, 144 k-points): 2 s on 4 vCPUs (AMD EPYC).", "r²SCAN relaxation, 2 runs (4 atoms, 480 k-points): 15 s (2 steps) and 16 s (6 steps) on 4 vCPUs.", "Together these used 2.2 vCPU-minutes."]}}